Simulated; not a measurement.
{"formula": "K3Cr(OH)6", "space_group": "R-3c", "property": "lattice thermal conductivity", "of": {"temperature_K": 300}, "method": {"name": "harmonic phonons by finite displacements in r²SCAN+U", "program": "Our DFT code for the forces and phonopy 4.13 for the interpolation, with our own scripts for the force constants and sums", "known_error": "In our tests of r²SCAN, 11 of 136 crystals with a measured structure had an imaginary mode, and in 7 crystals whose lowest mode was at 20i to 73i cm⁻¹, VASP's lay within 9 cm⁻¹ of it."}, "notes": ["The remaining notes are on the crystal's structure and ground state.", "In our tests on oxides, the gap in r²SCAN with a U missed measured ones by 0.5 eV on average, and was about as often too wide as too narrow.", "r²SCAN+U can choose the wrong magnetic order, or give one to a crystal that really has none."], "caution": "Some of these results are doubtful; see the notes after them.", "values": {"conductivity_W_per_m_K": null}, "structure": {"cell": {"a": 10.644, "c": 11.082}, "sites": [["K", "18e", 0.3777, 0, 0.25], ["Cr", "6b", 0, 0, 0], ["O", "36f", 0.0127, 0.1595, 0.3934], ["H", "36f", 0.0605, 0.1547, 0.3214]], "relaxed_in": "r²SCAN+U (U = 1 eV on Cr)", "starting_structure": "a calculated one from the Materials Project"}, "ground_state": {"method": "r²SCAN+U", "program": "our DFT code", "energy_above_hull_meV_per_atom": 0, "magnetic_order": "antiferromagnetic"}, "notes_on_the_results": {"notes": ["No conductivity was calculated, since the Boltzmann equation needs every phonon to be real.", "There are imaginary modes at 1 of the 4 wavevectors that were calculated. The lowest calculated mode is 39i cm⁻¹ at Γ. It has 53% of its kinetic energy on K, 29% on O and 17% on H, and moves the atoms mostly perpendicular to c. H moves furthest. So the crystal would distort at 0 K, unless zero-point motion prevents it. Heat can make such a structure stable, which harmonic phonons can't show."]}, "run_times": {"this_property": ["Our DFT code, r²SCAN+U single point, 78 runs (spin-polarised): from 15 s (32 atoms, 4×4×4 k-mesh) to 86 s (64 atoms, 32 k-points) on 16 vCPUs, summing to 70 min.", "Our DFT code, PBEsol+U single point (32 atoms, 32 k-points, spin-polarised): 13 s on 4 vCPUs (AMD EPYC).", "Our DFT code, PBEsol+U single point (32 atoms, 128 k-points, spin-polarised): 18 s on 16 vCPUs (AMD EPYC).", "Our DFT code, PBEsol+U relaxation (32 atoms, 32 k-points, spin-polarised, 8 steps): 17 s on 16 vCPUs (AMD EPYC).", "Our DFT code, PBEsol+U single point with band energies, 2 runs (32 atoms, 128 k-points, spin-polarised): 14 s (bands at 6 k-points) and 16 s (bands at 32 k-points) on 16 vCPUs (AMD EPYC).", "Our DFT code, PBEsol+U DFPT permittivity and Born charges with their ground state (32 atoms, 54 k-points, further k-points of its own for the field's response, spin-polarised): 43 s on 16 vCPUs (AMD EPYC).", "phonopy, phonon spectrum and thermal properties from given force constants (32 atoms): 7 s on 4 vCPUs (AMD EPYC).", "phonopy, phonon density of states from given force constants (32 atoms): 4 s on 4 vCPUs (AMD EPYC).", "Together these used 19 vCPU-hours."]}}